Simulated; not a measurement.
{"formula": "La6UO12", "space_group": "R-3", "property": "electronic permittivity and Born charges", "method": {"name": "HSE06 perturbation theory, with the ions held, on the structure from r²SCAN", "program": "dft", "known_error": "In our tests of HSE06 on 19 crystals without moments, the electronic permittivity was typically 2% from the measured one, and at worst 35% too low, but no tested crystal had Pa or a heavier actinide."}, "notes": ["The indices and the reflectance, at normal incidence, hold well below the gap and above the vibrations, and the polarisability is by Clausius and Mossotti's relation. A single permittivity is a mean over directions, and the single index and the reflectance follow from the mean electronic permittivity. The principal indices are listed lowest first, and the birefringence is their spread.", "Tensors have x along a and y in the plane of a and b, and a Born tensor is that of the atom at its site's listed position, with a row for each direction of the field. An element's sites are numbered in the structure's order.", "The structure's stability wasn't tested in HSE06.", "The values leave out spin–orbit coupling.", "The remaining notes are on the crystal's structure and ground state.", "Where empty 5f levels set the gap, that in r²SCAN can be far narrower than a hybrid functional's, and we haven't tested it against measurement.", "With spin–orbit coupling a gap in r²SCAN is usually too narrow, so it needn't be nearer the real one than the gap without."], "values": {"electronic_permittivity": 3.98, "refractive_index": 2.0, "principal_refractive_indices": [1.959, 2.014, 2.014], "birefringence": 0.055, "reflectance_below_the_gap": 0.11, "electronic_polarisability_Å3_per_formula_unit": 37.7, "electronic_permittivity_tensor": [[4.06, 0, 0], [0, 4.06, 0], [0, 0, 3.84]], "born_charges_e": [{"site": "La", "mean": 4.09, "tensor": [[4.39, 0.26, -0.36], [0.18, 3.85, -0.04], [-0.45, 0.25, 4.04]]}, {"site": "U", "mean": 5.89, "tensor": [[6.52, -0.24, 0], [0.24, 6.52, 0], [0, 0, 4.61]]}, {"site": "O1", "mean": -2.69, "tensor": [[-2.92, -0.27, -0.11], [-0.23, -2.7, 0.12], [-0.07, 0.06, -2.45]]}, {"site": "O2", "mean": -2.38, "tensor": [[-1.8, 0.68, -0.34], [0.64, -3.0, 0.98], [-0.36, 0.96, -2.36]]}]}, "structure": {"cell": {"a": 10.479, "c": 9.994}, "sites": [["La", "18f", 0.0437, 0.2533, 0.6465], ["U", "3a", 0, 0, 0], ["O", "18f", 0.0351, 0.2255, 0.4025], ["O", "18f", 0.0404, 0.1892, 0.8934]], "relaxed_in": "r²SCAN", "starting_structure": "a calculated one from the Materials Project"}, "ground_state": {"method": "r²SCAN", "program": "dft", "energy_above_hull_meV_per_atom": 0, "magnetic_order": "none"}, "run_times": {"this_property": ["HSE06 single point (19 atoms, 3×3×3 k-mesh): 95 s on 16 vCPUs (AMD EPYC).", "HSE06 DFPT permittivity and Born charges with their ground state (19 atoms, 3×3×3 k-mesh): 5.7 min on 32 vCPUs (AMD EPYC).", "Together these used 3.5 vCPU-hours."]}}